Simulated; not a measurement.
{"formula": "ErMg2", "space_group": "P6_3/mmc", "property": "surface energy and work function", "of": {"face": "(1 0 -1 1)", "termination": "half a plane of Mg, with 2 Mg at 0.36 Å beneath it as cut"}, "method": {"name": "r²SCAN on a slab", "program": "our DFT code", "known_error": "In our r²SCAN tests, work functions were 0.2 eV too low on average and up to 0.7 (37 faces of 16 crystals), and five elements' mean surface energies within 21% of measurement; compounds' are untested."}, "notes": ["The surface stress is rough: in our test on one face of a metal, it went from 0.8 to 1.9 N/m with the mesh and the thickness.", "The cut leaves half of one plane on each side, and a face that ends in a whole plane can have very different values.", "The cut breaks 28.7 Er–Mg (3.50 to 3.52 Å), 10.6 Mg–Mg (2.92 to 3.02 Å) and 4.5 Er–Er (3.68 Å) bonds per nm², for the two new faces together.", "The slab is bare and stoichiometric. A learned potential (PET-OMat) chose its cut and starting positions, from which r²SCAN relaxed it. A reconstruction may have been missed, and no other thickness was tried.", "The remaining notes are on the crystal's structure and ground state.", "Er is calculated as trivalent, with its 4f electrons held in the core, so their moment and levels are left out. Its PAW file is pslibrary's, regenerated with an added f projector that was set by agreement with VASP."], "structure": {"cell": {"a": 5.997, "c": 9.763}, "sites": [["Er", "4f", "1/3", "2/3", 0.0638], ["Mg", "2a", 0, 0, 0], ["Mg", "6h", 0.829, 0.658, 0.25]], "relaxed_in": "r²SCAN", "starting_structure": "a measured one from the Crystallography Open Database", "slab": {"atoms": 72, "thickness_A": 13.8, "surface_cell": {"a": 6.0, "b": 22.12, "gamma": 90.0}}}, "values": {"surface_energy_J_per_m2": 1.02, "work_function_eV": 3.51, "tensile_surface_stress_averaged_over_directions_N_per_m": 0.6, "outer_atoms_move_out_from_slab_middle_A": {"Mg": -0.29}}, "ground_state": {"method": "r²SCAN", "program": "our DFT code", "energy_above_hull_meV_per_atom": 0, "magnetic_order_without_4f_moments": "none"}, "notes_on_the_results": {"notes": ["Another cut of this face gives 1.05 J/m², as the mean of its two sides."]}, "run_times": {"this_property": ["The learned potential PET-OMat, first guess at the structure, which DFT may not use (12 atoms): 10 s on 4 vCPUs (AMD EPYC).", "The learned potential PET-OMat, screening and relaxations of candidate slabs, 3 runs (at most 112 atoms): from 46 s (1 face) to 4.9 min (12 faces) on 16 vCPUs (AMD EPYC), summing to 6.7 min.", "Our DFT code, r²SCAN relaxation in a fixed cell, 7 runs (cell with vacuum): from 39 s (24 atoms, 28 k-points, 5 steps) to 3.4 min (72 atoms, 14 k-points, 7 steps) on 16 vCPUs, summing to 13 min.", "Our DFT code, r²SCAN single point, 12 runs: from 14 s (12 atoms, 700 k-points) to 6.0 min (72 atoms, 30 k-points, cell with vacuum) on 16 vCPUs (Intel Xeon), summing to 27 min.", "Together these used 12 vCPU-hours.", "These runs were for 7 cuts of its faces together."]}}